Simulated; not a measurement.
{"formula": "ErYO2Te", "space_group": "P2_1/m", "property": "relaxed structure and formation energy", "method": {"name": "r²SCAN", "program": "our DFT code", "known_error": "On compounds of trivalent lanthanides with 4f in the core in our tests, it missed measured volumes by 1.5% and five formation enthalpies by 0.1 eV per atom on average. Its competing phases and elements may have used any of our builds. Put on one zero, their energies agreed within 0.13 meV per atom in nine of ten, but about one magnetic run in fifty ended in another state."}, "notes": ["A learned potential took the relaxation's first steps, and DFT finished it. No distortion of lower symmetry was looked for, except any that an order of spins or orbitals brings, so the crystal may be unstable against one.", "The values with spin–orbit coupling rest on a further run, with no atom moved. All the others leave it out. In our tests on six compounds, our DFT code and VASP differed by 0.01 eV per atom on average in the coupling's effect on the formation energy.", "The hull is built from a list of measured and predicted phases of these elements, in the same method. Most of those were relaxed by a learned potential and then loosely by DFT, which in a few left the potential's cell as it was.", "A label such as O1 counts that element's sites, in the structure's order.", "Our list of phases has no other structure of this formula, so none was compared.", "Er is calculated as trivalent, with its 4f electrons held in the core, so their moment and levels are left out. Its PAW file is pslibrary's, regenerated with an added f projector that was set by agreement with VASP.", "Holding 4f in the core leaves false steps in formation energy from one lanthanide to the next. In our tests against measurement, and relative to La₂O₃, the sesquioxides in plain r²SCAN are bound too weakly by 0.4 eV for each Pr, 0.25 for Nd and 0.1 for Sm, and too strongly by up to 0.1 for Tb to Er and 0.2 for Tm. Gd's and Lu's, with 4f in the valence, are 0.15 and 0.2 too weak on that scale. The steps are smaller in alloys. The energy above the hull mostly cancels these steps. A frozen 4f shell overstates the lanthanides' contraction. In our r²SCAN tests against measured cells, insulators' volumes were typically 2% too large with Pr or Nd and 1 to 2% too small with Dy to Tm, against 0.5% too large with Y, La or Lu.", "The gap in r²SCAN is usually too narrow, but the 4f levels that are left out, above all Pr's and Tb's, can really lie inside a wide gap, and make the real one narrower still.", "Its values with spin–orbit coupling are our DFT code's without it, plus the changes that VASP finds in r²SCAN, since our DFT code can't add it with our PAW files that hold 4f electrons in the core."], "values": {"formation_energy_eV_per_atom": -3.295, "energy_above_hull_meV_per_atom": 0, "band_gap_eV": 2.22, "gap_is_direct": false, "least_direct_gap_eV": 2.86, "density_g_per_cm3": 6.91, "volume_Å3_per_atom": 19.98, "magnetic_order_without_4f_moments": "none", "formation_energy_with_spin_orbit_eV_per_atom": -3.284, "band_gap_with_spin_orbit_eV": 2.12, "least_direct_gap_with_spin_orbit_eV": 2.78, "dimensions_of_bonding": 3, "is_polar": false, "nearest_neighbours_Å": {"Er–O": 2.19, "Y–O": 2.24, "Er–Te": 3.14}, "neighbours": {"Er": "4 O (1 at 2.19, 1 at 2.20 and 2 at 2.24 Å) and 3 Te (1 at 3.14 and 2 at 3.34 Å)", "Y": "4 O (2 at 2.24, 1 at 2.26 and 1 at 2.29 Å) and 3 Te (1 at 3.15 and 2 at 3.33 Å) [1 more Te at 4.01 Å]", "O1": "1 Er at 2.19 Å and 3 Y (2 at 2.24 and 1 at 2.26 Å)", "O2": "3 Er (1 at 2.20 and 2 at 2.24 Å) and 1 Y at 2.29 Å", "Te": "3 Er (1 at 3.14 and 2 at 3.34 Å) and 3 Y (1 at 3.15 and 2 at 3.33 Å)"}, "shortest_distances_of_other_pairs_Å": {"Er–Er": 3.49, "Y–Y": 3.49, "Er–Y": 3.5}, "lowest_mixture_of_other_formulas": [{"formula": "Er2O2Te", "space_group": "I4/mmm", "share_of_atoms": 0.5, "formation_energy_eV_per_atom": -3.305, "structure_is_from": "the Materials Project"}, {"formula": "Y2O2Te", "space_group": "I4/mmm", "share_of_atoms": 0.5, "formation_energy_eV_per_atom": -3.255, "structure_is_from": "the Materials Project"}], "energy_above_that_mixture_meV_per_atom": -15}, "structure": {"cell": {"a": 6.731, "b": 4.039, "c": 7.671, "beta": 106.59}, "sites": [["Er", "2e", 0.1595, 0.25, 0.4115], ["Y", "2e", 0.1684, 0.25, 0.922], ["O", "2e", 0.9812, 0.25, 0.1242], ["O", "2e", 0.9911, 0.25, 0.619], ["Te", "2e", 0.5469, 0.25, 0.7575]], "relaxed_in": "r²SCAN", "before_relaxation": {"source": "a calculated one from the Alexandria database", "space_group": "P2_1/m", "cell": {"a": 6.774, "b": 4.068, "c": 7.72, "beta": 106.61}, "sites": [["Er", "2e", 0.1595, 0.25, 0.4113], ["Y", "2e", 0.1698, 0.25, 0.9227], ["O", "2e", 0.9804, 0.25, 0.1241], ["O", "2e", 0.9912, 0.25, 0.6191], ["Te", "2e", 0.5469, 0.25, 0.7578]]}}, "repeats": [{"of": "relaxation and ground state", "report": ["VASP relaxed ErYO₂Te again in r²SCAN, from our DFT code's structure but with its own starting spins, with VASP's own PAW files and energies of the elements. Our DFT code's values are in brackets.", "It has space group P2_1/m, with a = 6.735 Å (6.731 Å), b = 4.041 Å (4.039 Å), c = 7.671 Å (7.671 Å), β = 106.64° (106.59°), and no atom shifted by more than 0.005 Å within the cell.", "Formation energy: −3.290 eV per atom (−3.295).", "Volume: 20.00 Å³ per atom (19.98).", "Gap: 2.21 eV (2.22).", "VASP holds the 4f electrons of Er in the core too. The f projector that our DFT code uses there was set by agreement with VASP, so this repeat isn't wholly independent."], "run_times": {"this_calculation": ["The learned potential PET-OMat, finite-difference Hessian to precondition DFT's relaxation (10 atoms): 7 s on 4 vCPUs (AMD EPYC)."]}}], "notes_on_the_results": {"notes": ["Through its 4 O and 3 Te, Er shares a face with 1 Y, edges with 6 Er and 3 Y, and corners with 6 Y. Through its 4 O and 3 Te, Y shares a face with 1 Er, edges with 3 Er and 6 Y, and corners with 6 Er.", "The formation energy is relative to hcp Er (taken without spin, though weak 5d moments would lower that metal by about 20 meV per atom in r²SCAN with 4f frozen), hcp Y (ferromagnetic in r²SCAN, unlike the real metal; the moments lower that metal by about 40 meV per Y atom), O₂ molecules and trigonal Te.", "The relaxed crystal is itself among the listed phases, one from Alexandria.", "No moments survive from a start with parallel spins.", "The band gap is indirect, from a point near k = (0.24, 0, −0.1) to a point near k = (0.5, 0.44, −0.5). The least direct gap lies at the zone-boundary point k = (0.5, 0, 0). Here k is in the reciprocal axes of the conventional cell.", "In VASP's r²SCAN, the gap with spin–orbit coupling is 2.11 eV, against 2.21 eV without it."]}, "run_times": {"relaxation_and_ground_state": ["The learned potential PET-OMat, first guess at the structure, which DFT may not use (10 atoms): 6 s on 4 vCPUs (AMD EPYC).", "Our DFT code, r²SCAN single point, 2 runs (10 atoms): 23 s (200 k-points) and 26 s (50 k-points, spin-polarised) on 4 vCPUs (Intel Xeon).", "Our DFT code, r²SCAN relaxation (10 atoms, 50 k-points, 6 steps): 26 s on 4 vCPUs (Intel Xeon).", "Our DFT code, r²SCAN single point with band energies (10 atoms, 50 k-points, bands at 112 k-points): 11 s on 16 vCPUs (Intel Xeon).", "Our DFT code, r²SCAN single point with band energies, 2 runs (10 atoms, 50 k-points): 22 s (bands at 19 k-points) and 28 s (bands at 47 k-points) on 4 vCPUs (Intel Xeon)."]}}